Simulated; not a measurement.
{"formula": "Mn2Pd5Pt", "space_group": "Pbam", "property": "Bader charges", "method": {"name": "r²SCAN, with Bader's analysis of the density", "program": "our DFT code", "known_error": "In our tests on over 100 crystals, our DFT code's and VASP's mean charges of an element differed by 0.01 e in the median, and by about 0.3 e at most, in perchlorates, where our DFT code's match a calculation with all the electrons."}, "notes": ["A Bader charge is not an oxidation state: in a salt it's usually smaller, and in an alloy it also counts how the atoms share the space.", "Our own script averages the atoms' charges, and gives any maximum of the density on a bond between two like atoms of a non-metal or metalloid to those atoms.", "Electrons between the atoms, as in an electride, count as an atom's unless the density has a maximum there.", "The values leave out spin–orbit coupling.", "The remaining notes are on the crystal's structure and ground state.", "r²SCAN can give a metal moments that are too large, or that the real one lacks, and can choose the wrong order."], "structure": {"cell": {"a": 5.518, "b": 11.03, "c": 3.906}, "sites": [["Mn", "4g", 0.249, 0.3757, 0], ["Pd", "2b", 0, 0, 0.5], ["Pd", "4g", 0.2501, 0.6251, 0], ["Pd", "4h", 0.0009, 0.2502, 0.5], ["Pt", "2d", 0, 0.5, 0.5]], "relaxed_in": "r²SCAN", "starting_structure": "a calculated one from the Alexandria database"}, "values": {"mean_charges_e": {"Mn": 1.0, "Pd": -0.28, "Pt": -0.61}, "mean_basin_volumes_Å3": {"Mn": 10.6, "Pd": 15.9, "Pt": 18.2}}, "ground_state": {"method": "r²SCAN", "program": "our DFT code", "energy_above_hull_meV_per_atom": 2, "magnetic_order": "ferromagnetic"}, "run_times": {"this_property": ["Our DFT code, r²SCAN single point with Bader charges (16 atoms, 420 k-points, spin-polarised): 87 s on 16 vCPUs (AMD EPYC)."]}}